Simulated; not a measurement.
{"formula": "IrSi64", "space_group": "P-43m", "property": "electric field gradients and quadrupole couplings", "method": {"name": "r²SCAN", "program": "dft", "known_error": "In our tests on 74 crystals, none a known magnet or with a U, 83 quadrupole couplings lay typically 10% from the measured ones, but small ones can be far off, and in four salts with nearly degenerate d orbitals Fe's Mössbauer splittings were mostly 1.6 to 3 times too large."}, "notes": ["The gradients are for atoms at rest. Vzz is the tensor's principal value of largest size. A site's number counts its element's sites in the structure's order.", "Spin–orbit coupling is left out, which can move the gradients at and beside Ir. In our tests it moved some heavy elements' by next to nothing, and Bi's in Bi₂Se₃ by over half.", "The gradients are those of the magnetic state, whose order, uneven filling of the orbitals or slight distortion can give a site a gradient or an asymmetry that the structure's symmetry forbids. Where it makes a site's atoms differ, the largest is given."], "caution": "Some of these results are doubtful; see the notes after them.", "values": {"sites": {"Ir": {"Vzz_1e21_V_per_m2": 0.0}, "Si1": {"Vzz_1e21_V_per_m2": -1.44, "asymmetry": 0.0, "Vzz_axis": "along ⟨111⟩ (along its bonds to Ir and Si)"}, "Si2": {"Vzz_1e21_V_per_m2": 1.16, "asymmetry": 0.0, "Vzz_axis": "along ⟨111⟩ (towards a neighbouring Si)"}, "Si3": {"Vzz_1e21_V_per_m2": 0.01}, "Si4": {"Vzz_1e21_V_per_m2": -0.03}, "Si5": {"Vzz_1e21_V_per_m2": 2.4, "asymmetry": 0.65, "Vzz_axis": "along ⟨100⟩"}, "Si6": {"Vzz_1e21_V_per_m2": 0.06, "asymmetry": 0.78, "Vzz_axis": "along ⟨110⟩"}, "Si7": {"Vzz_1e21_V_per_m2": -0.18, "asymmetry": 0.66, "Vzz_axis": "at 38° to its shortest bond (to Si)"}, "Si8": {"Vzz_1e21_V_per_m2": 0.34, "asymmetry": 0.98}, "Si9": {"Vzz_1e21_V_per_m2": -0.15, "asymmetry": 0.79, "Vzz_axis": "at 33° to its shortest bond (to Si)"}}}, "structure": {"cell": {"a": 10.896}, "sites": [["Ir", "1a", 0, 0, 0], ["Si", "4e", 0.1304, 0.1304, 0.1304], ["Si", "4e", 0.2533, 0.2533, 0.2533], ["Si", "4e", 0.6249, 0.6249, 0.6249], ["Si", "4e", 0.7497, 0.7497, 0.7497], ["Si", "6f", 0.249, 0, 0], ["Si", "6g", 0.2502, 0.5, 0.5], ["Si", "12h", 0.2494, 0.5, 0], ["Si", "12i", 0.1251, 0.1251, 0.6261], ["Si", "12i", 0.3758, 0.3758, 0.1245]], "relaxed_in": "r²SCAN", "starting_structure": "a calculated one from the Open Quantum Materials Database"}, "ground_state": {"method": "r²SCAN", "program": "dft", "energy_above_hull_meV_per_atom": 59, "magnetic_order": "ferromagnetic", "kind_of_order_is_decided_in_this_method": false}, "notes_on_the_results": {"notes": ["By Löwdin's projections, Si1's p orbital along the axis of Vzz holds 0.98 electrons, and the two across it 0.93 each on average; Si2's p orbital along the axis of Vzz holds 0.89 electrons, and the two across it 0.94 each on average; Si5's p orbital along the axis of Vzz holds 0.89 electrons, and the two across it 0.97 each on average. These counts move charge from anions to cations, so they compare only between sites with like neighbours, and to about 0.03 electron. In our tests an imbalance of under 0.2 electron followed the gradient poorly.", "At Si3 the asymmetry comes out as 0.00, with Vzz along ⟨111⟩ (towards a neighbouring Si). Only Vzz is given as a value, and it shows only that the gradient is near zero, since in a metal so small a one may be mostly the k-mesh's noise.", "At Si4 the asymmetry comes out as 0.00, with Vzz along ⟨111⟩ (towards a neighbouring Si). Only Vzz is given as a value, and it shows only that the gradient is near zero, since in a metal so small a one may be mostly the k-mesh's noise.", "Where the asymmetry is near 1, Vzz's sign and axis say little.", "The remaining notes are on the crystal's structure and ground state.", "The magnetic order is undecided, since the lowest states are too close to rank with confidence. DFT often gives a metal weak moments that the real one lacks, so this one's may not be real."]}, "run_times": {"this_property": ["r²SCAN single point with electric field gradients, 2 runs (65 atoms, spin-polarised): 1.7 min (54 k-points) and 1.9 min (5×5×5 k-mesh) on 16 vCPUs (AMD EPYC).", "r²SCAN single point (65 atoms, 256 k-points, spin-polarised): 4.7 min on 16 vCPUs (AMD EPYC).", "Together these used 2.2 vCPU-hours."]}}